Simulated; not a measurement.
{"formula": "Au(H5O2)(NO3)4·H2O", "space_group": "C2/c", "property": "Bader charges", "method": {"name": "r²SCAN+rVV10, with Bader's analysis of the density", "program": "our DFT code", "known_error": "In our tests on over 100 crystals, our DFT code's and VASP's mean charges of an element differed by 0.01 e in the median, and by about 0.3 e at most, in perchlorates, where our DFT code's match a calculation with all the electrons."}, "notes": ["Sites are numbered by element in the order of the structure's list, and are given only where an element's atoms differ by 0.05 e or more.", "A Bader charge is not an oxidation state: in a salt it's usually smaller, and in an alloy it also counts how the atoms share the space.", "Our own script averages the atoms' charges, and gives any maximum of the density on a bond between two like atoms of a non-metal or metalloid to those atoms.", "The values leave out spin–orbit coupling.", "The remaining notes are on the crystal's structure and ground state.", "In a crystal of molecules, the gap in r²SCAN+rVV10 was typically 35 to 45% narrower than by G₀W₀ in our tests."], "values": {"mean_charges_e": {"Au": 1.33, "N": 0.9, "H": 0.65, "O": -0.63}, "charges_of_unlike_sites_e": {"O1": -1.2, "O2": -0.48, "O3": -0.51, "O4": -1.24, "O5": -0.46, "O6": -0.43, "O7": -0.51, "O8": -0.5}, "mean_basin_volumes_Å3": {"Au": 16.3, "N": 5.4, "H": 1.6, "O": 14.6}}, "structure": {"cell": {"a": 11.919, "b": 8.364, "c": 12.102, "beta": 117.28}, "sites": [["Au", "4c", 0.25, 0.25, 0], ["N", "8f", 0.0465, 0.4697, 0.8975], ["N", "8f", 0.2192, 0.1986, 0.7561], ["H", "4a", 0, 0, 0], ["H", "8f", 0.0468, 0.087, 0.3873], ["H", "8f", 0.071, 0.2436, 0.2639], ["H", "8f", 0.1395, 0.114, 0.5335], ["O", "4e", 0, 0.1746, 0.25], ["O", "8f", 0.0638, 0.4935, 0.1668], ["O", "8f", 0.0678, 0.3119, 0.9033], ["O", "8f", 0.0807, 0.0387, 0.4719], ["O", "8f", 0.1341, 0.4395, 0.4535], ["O", "8f", 0.1472, 0.0991, 0.7589], ["O", "8f", 0.2165, 0.2076, 0.1455], ["O", "8f", 0.2424, 0.2253, 0.6687]], "relaxed_in": "r²SCAN+rVV10", "starting_structure": "a calculated one from the Materials Project"}, "ground_state": {"method": "r²SCAN+rVV10", "program": "our DFT code", "energy_above_hull_meV_per_atom": 0, "magnetic_order": "none"}, "run_times": {"this_property": ["Our DFT code, r²SCAN+rVV10 single point with Bader charges (54 atoms, 75 k-points): 16 s on 16 vCPUs (AMD EPYC)."]}}